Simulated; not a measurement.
{"material": "amorphous SiO₂/largely crystalline HfO₂ with an oxide layer of 75% Lu and 25% Al", "family": "dipole layers between amorphous silica and largely crystalline hafnia", "design": {"dopant": "Al", "codopant": "Lu", "share": 75}, "added_cations_1e14_per_cm2": {"Al": 1.81, "Lu": 5.44}, "method": "Learned potentials made this structure. NEP89 quenched the two films, and PET-MAD relaxed them, and then, with every mass set to 25 u, melted the middle of the stack at 5000 K, held it at 3200 K for 4.5 ps, cooled it to 1400 K in 9 ps and then to 100 K, and relaxed it. r²SCAN at 500 eV (PAW, Γ point, dipole correction) then relaxed it for up to 12 steps, towards 0.12 eV/Å. Atoms tagged 0 stayed where the potentials put them, and those tagged 2 moved as one body. The undoped stacks' and crystalline oxides' values were calculated beforehand in the DFT code, with the same PAW files. A threshold shift is the vacuum step of a blank, which is the same stack with a layer of HfO₂, less this stack's.", "check_against_measurements": "This method missed its check: for six elements, differences between mean shifts were 0.32 V off, where 0.25 was allowed and predicting no change gives 0.44. That supports a large change's direction, and not its size. The other quantities are unchecked. Measured with Al alone, in other stacks: +40 mV for each 10¹⁴/cm² (Suarez-Segovia et al., IEEE Electron Device Letters), and +0.12 V for 0.56 nm of its oxide (Zheng et al., IEEE Transactions on Electron Devices, 2022). No measured shift was compared for Lu.", "limits": "There is no silicon channel, gate metal or fixed charge, and the layer was put at the interface by hand. The potentials have no explicit long-range electrostatics. PET-MAD's energies favour large dipoles more than r²SCAN's do, so it probably exaggerates differences between layers. The slab's free faces can set its gap. The melt's height is fixed by an assumed volume for each oxide, which the added thickness mostly repeats.", "note": "This is one small glass. Its step scatters from glass to glass by 0.6 to 1.2 V, depending on the layer, so only the mean of many is a prediction. A state's shares are as the DFT code divides it among the atoms, and another division would give other shares.", "zero_of_the_shifts": "The blank only adds HfO₂ to HfO₂, which should shift nothing, yet its vacuum step lies 0.26 ± 0.05 V from that of the stack with no layer, for an unknown cause. So the zero of these shifts is unsure by about that much, and those from the blank were mostly more negative than the measured ones. This layer's mean shift is negative from the blank and positive from the stack with no layer, so the calculation doesn't show which way it moves a threshold.", "threshold_shift_of_all_cells_V": {"mean": -0.116, "standard_error": 0.075, "cells": 128, "mean_from_the_stack_with_no_layer": 0.149}, "r2SCAN": {"vacuum_step_hafnia_less_silica_eV": -1.77, "slab_gap_eV": 4.491, "highest_filled_state_shares": {"O": 0.95, "Si": 0.0, "Hf": 0.04, "Lu": 0.01, "Al": 0.0}, "lowest_empty_state_shares": {"O": 0.39, "Si": 0.0, "Hf": 0.61, "Lu": 0.0, "Al": 0.0}, "threshold_shift_V": 0.125, "largest_force_left_eV_per_angstrom": 0.076, "dopants": {"Al": {"effective_coordination_number": 3.46, "oxygen_bond_angstrom": 1.713, "share_of_its_oxygens_on_Si": 0.29, "share_of_its_oxygens_on_Hf": 0.57}, "Lu": {"effective_coordination_number": 5.66, "oxygen_bond_angstrom": 2.224, "share_of_its_oxygens_on_Si": 0.48, "share_of_its_oxygens_on_Hf": 0.62}}, "Si_O_Si_bridges": 41, "oxygens_on_one_Si": 14, "O_O_bonds": 0}, "structure_from_the_learned_potentials": {"cell_angstrom": [10.5, 10.5, 29.0], "elements": "O Si Si O O Si Si O O Si O O Si O O O O O Si O O O O O O O O O Si O O Si O O O Si Si O O O Si O O O Si O O Si O O Si Si Si O Si O O O O Si O O Si Si Si O Si Si O O O O O O Hf O Hf Hf O O O O Hf Hf O Hf O O O O O O Hf Hf O O Hf Hf O O Hf O O Hf Hf O O O O Hf Hf O O Hf O O Hf O O O O O Hf O O Hf O Hf O Hf O O O O Hf O O O Hf O O O O Hf Lu O Al O O O Lu O Lu Lu O O O Lu Lu O O Al O O", "tags": "01110100000101101000111101010101000000001111011110100011100101011101100111221122212122111222121122112212222111121121112212121211122222121122112111111111111111111111", "positions_angstrom": [[0.079, 10.281, 7.803], [1.621, 2.763, 15.792], [7.501, 5.926, 10.652], [1.108, 3.59, 9.942], [1.404, 2.57, 7.6], [7.088, 3.325, 9.261], [5.028, 10.358, 7.168], [2.867, 2.865, 5.489], [10.083, 4.404, 7.823], [9.795, 4.608, 6.212], [2.537, 8.238, 8.572], [8.585, 2.911, 9.839], [1.362, 2.436, 5.978], [8.387, 8.865, 12.324], [3.713, 0.051, 10.857], [9.0, 10.304, 5.644], [7.382, 7.469, 10.214], [5.268, 10.115, 8.747], [1.043, 3.939, 8.399], [8.203, 4.44, 5.86], [8.549, 9.491, 9.723], [3.785, 6.11, 12.508], [10.316, 2.586, 11.972], [0.264, 7.348, 12.547], [4.459, 1.349, 6.864], [7.514, 0.239, 16.143], [0.972, 0.906, 5.588], [4.545, 7.938, 10.575], [0.024, 10.211, 6.166], [1.552, 9.446, 16.968], [4.045, 9.175, 6.635], [3.038, 0.83, 12.165], [6.815, 3.069, 7.644], [0.403, 8.743, 5.645], [2.076, 5.134, 8.004], [9.358, 0.05, 8.856], [3.682, 5.298, 8.226], [0.218, 3.483, 5.451], [10.279, 6.094, 5.762], [7.656, 1.917, 5.525], [4.594, 6.336, 11.133], [1.963, 7.947, 14.88], [6.132, 5.815, 11.56], [2.41, 2.326, 11.821], [0.621, 7.326, 6.385], [4.048, 5.474, 9.825], [1.862, 10.366, 12.806], [4.812, 9.513, 10.226], [6.242, 9.798, 11.033], [2.228, 7.192, 6.174], [0.136, 6.067, 11.546], [4.264, 2.882, 6.335], [7.805, 0.562, 6.389], [8.265, 0.832, 7.934], [9.225, 1.968, 10.958], [6.1, 2.584, 10.288], [7.22, 4.956, 9.397], [6.435, 10.212, 6.385], [4.238, 3.925, 7.593], [0.363, 5.366, 16.176], [4.31, 6.599, 7.473], [0.683, 8.969, 10.226], [3.308, 7.849, 7.183], [1.174, 3.331, 11.52], [1.104, 7.789, 9.263], [10.097, 0.883, 10.079], [7.058, 3.302, 6.073], [7.619, 8.896, 10.905], [0.934, 6.435, 10.186], [5.545, 3.432, 5.456], [0.199, 7.421, 7.969], [8.297, 1.102, 11.925], [9.742, 7.346, 19.942], [4.566, 2.034, 17.691], [4.132, 3.852, 22.023], [0.251, 3.854, 23.498], [6.078, 6.713, 16.547], [2.671, 7.716, 16.992], [5.548, 5.606, 21.54], [3.018, 5.601, 21.735], [2.692, 0.35, 23.546], [7.312, 2.424, 18.605], [6.796, 2.1, 23.124], [0.443, 5.72, 19.462], [8.27, 5.602, 21.736], [6.797, 9.1, 23.124], [10.061, 5.343, 17.616], [1.464, 0.374, 19.327], [8.119, 3.813, 15.959], [7.942, 7.35, 23.547], [5.501, 3.854, 23.495], [5.545, 2.104, 21.538], [1.772, 10.096, 14.972], [1.547, 9.099, 23.125], [6.36, 7.574, 18.422], [9.585, 3.957, 19.821], [1.547, 5.6, 23.126], [4.134, 7.352, 22.025], [1.671, 4.017, 19.311], [1.173, 1.48, 14.964], [1.547, 2.101, 23.124], [0.251, 0.354, 23.497], [3.028, 3.572, 15.493], [9.384, 3.851, 22.024], [9.383, 7.353, 22.024], [0.25, 7.356, 23.5], [0.296, 2.105, 21.54], [9.696, 2.095, 17.82], [9.511, 0.426, 19.894], [7.985, 9.425, 14.654], [5.532, 5.754, 19.4], [3.019, 9.1, 21.736], [4.382, 7.307, 20.03], [8.488, 3.879, 17.881], [7.942, 0.35, 23.546], [1.82, 2.279, 17.387], [8.368, 0.495, 18.043], [4.681, 3.837, 19.756], [2.692, 7.348, 23.548], [3.018, 2.103, 21.734], [4.315, 5.779, 17.827], [8.269, 9.102, 21.735], [5.345, 9.014, 19.396], [2.693, 3.85, 23.549], [9.434, 9.349, 17.836], [9.383, 0.352, 22.022], [4.275, 0.357, 19.873], [5.6, 1.903, 19.399], [5.708, 5.172, 15.162], [4.132, 0.352, 22.023], [5.5, 0.356, 23.496], [0.298, 5.606, 21.541], [8.269, 2.102, 21.734], [5.5, 7.355, 23.499], [0.24, 9.112, 19.246], [0.297, 9.105, 21.54], [1.925, 5.79, 16.477], [3.992, 8.967, 17.946], [6.798, 5.6, 23.125], [5.548, 9.104, 21.541], [6.95, 5.184, 18.05], [6.675, 0.027, 19.052], [7.943, 3.85, 23.548], [0.509, 2.172, 19.331], [3.04, 0.399, 17.877], [4.27, 1.092, 13.146], [0.339, 7.619, 14.271], [6.292, 2.568, 13.998], [10.156, 9.292, 14.332], [4.33, 7.291, 15.765], [10.398, 9.692, 11.935], [0.995, 4.81, 12.21], [3.637, 5.632, 14.543], [3.318, 3.885, 17.868], [10.127, 6.348, 15.166], [7.307, 7.809, 15.478], [0.417, 3.845, 15.651], [5.41, 0.915, 15.108], [6.205, 1.422, 12.078], [9.019, 5.709, 11.309], [1.515, 7.363, 18.737], [6.818, 3.891, 14.901], [6.472, 10.234, 13.773], [3.534, 0.101, 15.676]]}, "structure_after_r2SCAN": {"cell_angstrom": [10.5, 10.5, 29.0], "elements": "O Si Si O O Si Si O O Si O O Si O O O O O Si O O O O O O O O O Si O O Si O O O Si Si O O O Si O O O Si O O Si O O Si Si Si O Si O O O O Si O O Si Si Si O Si Si O O O O O O Hf O Hf Hf O O O O Hf Hf O Hf O O O O O O Hf Hf O O Hf Hf O O Hf O O Hf Hf O O O O Hf Hf O O Hf O O Hf O O O O O Hf O O Hf O Hf O Hf O O O O Hf O O O Hf O O O O Hf Lu O Al O O O Lu O Lu Lu O O O Lu Lu O O Al O O", "tags": "01110100000101101000111101010101000000001111011110100011100101011101100111221122212122111222121122112212222111121121112212121211122222121122112111111111111111111111", "positions_angstrom": [[0.079, 10.281, 7.803], [1.489, 2.956, 15.514], [7.446, 6.018, 10.581], [0.997, 3.671, 9.946], [1.404, 2.57, 7.6], [7.032, 3.408, 9.233], [5.028, 10.358, 7.168], [2.867, 2.865, 5.489], [10.083, 4.404, 7.823], [9.795, 4.608, 6.212], [2.537, 8.238, 8.572], [8.513, 2.999, 9.831], [1.362, 2.436, 5.978], [8.248, 8.914, 12.317], [3.649, 0.124, 10.78], [9.0, 10.304, 5.644], [7.299, 7.554, 10.116], [5.268, 10.115, 8.747], [1.043, 3.939, 8.399], [8.203, 4.44, 5.86], [8.574, 9.547, 9.81], [3.676, 6.189, 12.374], [10.19, 2.695, 11.963], [0.165, 7.515, 12.419], [4.459, 1.349, 6.864], [7.357, 0.524, 15.91], [0.972, 0.906, 5.588], [4.486, 7.988, 10.53], [0.024, 10.211, 6.166], [1.418, 9.664, 16.848], [4.045, 9.175, 6.635], [2.941, 0.942, 12.049], [6.815, 3.069, 7.644], [0.403, 8.743, 5.645], [2.076, 5.134, 8.004], [9.358, 0.05, 8.856], [3.682, 5.298, 8.226], [0.218, 3.483, 5.451], [10.279, 6.094, 5.762], [7.656, 1.917, 5.525], [4.56, 6.398, 11.063], [1.808, 8.19, 14.742], [6.101, 5.916, 11.529], [2.286, 2.42, 11.741], [0.621, 7.326, 6.385], [4.057, 5.478, 9.803], [1.769, 10.474, 12.674], [4.742, 9.557, 10.198], [6.162, 9.848, 11.004], [2.228, 7.192, 6.174], [0.069, 6.174, 11.503], [4.264, 2.882, 6.335], [7.805, 0.562, 6.389], [8.265, 0.832, 7.934], [9.156, 2.037, 10.92], [6.005, 2.691, 10.222], [7.156, 5.041, 9.336], [6.435, 10.212, 6.385], [4.238, 3.925, 7.593], [0.274, 5.569, 15.896], [4.31, 6.599, 7.473], [0.658, 9.063, 10.136], [3.308, 7.849, 7.183], [1.051, 3.435, 11.52], [1.096, 7.836, 9.246], [10.066, 0.984, 10.032], [7.058, 3.302, 6.073], [7.521, 8.944, 10.885], [0.933, 6.5, 10.18], [5.545, 3.432, 5.456], [0.199, 7.421, 7.969], [8.234, 1.117, 11.846], [9.655, 7.636, 19.584], [4.481, 2.274, 17.342], [4.032, 4.14, 21.677], [0.15, 4.142, 23.152], [5.984, 6.927, 16.238], [2.624, 7.925, 16.739], [5.448, 5.894, 21.195], [2.918, 5.889, 21.389], [2.592, 0.638, 23.2], [7.204, 2.71, 18.28], [6.696, 2.389, 22.778], [0.35, 5.996, 19.146], [8.169, 5.89, 21.39], [6.697, 9.388, 22.778], [9.976, 5.574, 17.326], [1.351, 0.669, 19.07], [8.066, 4.133, 15.636], [7.841, 7.638, 23.202], [5.401, 4.142, 23.15], [5.445, 2.392, 21.192], [1.582, 10.316, 14.808], [1.447, 9.387, 22.779], [6.268, 7.82, 18.104], [9.469, 4.224, 19.499], [1.447, 5.888, 22.78], [4.033, 7.64, 21.679], [1.568, 4.283, 18.999], [0.976, 1.69, 14.702], [1.446, 2.389, 22.778], [0.151, 0.642, 23.151], [2.919, 3.714, 15.211], [9.284, 4.14, 21.678], [9.283, 7.641, 21.678], [0.15, 7.644, 23.154], [0.196, 2.393, 21.194], [9.583, 2.383, 17.482], [9.402, 0.705, 19.55], [7.851, 9.664, 14.443], [5.409, 6.034, 19.073], [2.919, 9.388, 21.39], [4.28, 7.598, 19.689], [8.382, 4.155, 17.561], [7.842, 0.638, 23.2], [1.696, 2.511, 17.112], [8.262, 0.792, 17.746], [4.562, 4.106, 19.414], [2.591, 7.636, 23.202], [2.918, 2.391, 21.389], [4.162, 6.062, 17.519], [8.168, 9.39, 21.39], [5.282, 9.284, 19.057], [2.593, 4.139, 23.203], [9.304, 9.633, 17.475], [9.282, 0.64, 21.677], [4.173, 0.631, 19.538], [5.503, 2.176, 19.065], [5.592, 5.331, 14.935], [4.032, 0.64, 21.677], [5.4, 0.644, 23.15], [0.198, 5.894, 21.195], [8.169, 2.391, 21.388], [5.4, 7.643, 23.153], [0.162, 9.388, 18.834], [0.197, 9.393, 21.194], [1.844, 5.975, 16.191], [3.946, 9.242, 17.605], [6.697, 5.888, 22.779], [5.447, 9.393, 21.195], [6.821, 5.436, 17.736], [6.581, 0.321, 18.776], [7.843, 4.138, 23.202], [0.386, 2.452, 19.008], [2.932, 0.65, 17.64], [4.161, 1.285, 13.012], [0.199, 7.85, 14.12], [6.234, 2.745, 13.776], [10.04, 9.522, 14.164], [4.242, 7.507, 15.46], [10.274, 9.798, 11.8], [0.89, 4.917, 12.213], [3.516, 5.758, 14.373], [3.202, 4.138, 17.561], [9.99, 6.547, 14.931], [7.23, 8.019, 15.221], [0.32, 4.065, 15.351], [5.251, 1.169, 14.969], [6.112, 1.49, 11.964], [8.958, 5.814, 11.243], [1.459, 7.574, 18.451], [6.748, 4.108, 14.606], [6.27, 10.397, 13.64], [3.344, 0.339, 15.456]]}, "run_times": ["melt and quench of 2 cells with the learned potential PET-MAD, 64 runs (164 atoms): 2,341 to 5,345 s each on 4 vCPUs (AMD EPYC, Intel Xeon).", "r²SCAN relaxation, 128 runs (164 atoms): 129 to 1,800 s each on 16 vCPUs (AMD EPYC, Intel Xeon).", "HSE06 single point, 4 runs (164 atoms): 453 to 1,175 s each on 16 vCPUs (AMD EPYC, Intel Xeon)."]}